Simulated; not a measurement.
{"material": "amorphous Si₄₉C₂₃N₁₉H₉ at 2.643 g/cm³", "nominal_atomic_percent": {"C": 23.0, "H": 9.0, "N": 19.0, "Si": 49.0}, "how_its_cells_were_made": "Learned potentials (NEPs) cooled 6 melts of about 107 atoms (starting temperature 3600 to 4000 K) at 8.2 to 35 K/ps, at the stated density. Of several coolings of each, the amorphous one of lowest energy was annealed by the learned potential PET-MAD. The amorphous ones were 1 from NEP89 and 5 from the NEP fitted to PBEsol. VASP, in r²SCAN+rVV10 without spin, then relaxed each glass's atoms at 0 K. Springs hindered gas molecules from forming while it was hot. The density is an input. So fast a quench leaves far more dangling bonds than a real film has, and the composition may really crystallise or unmix.", "cell": "Number 5 of 6. One cell's values scatter about the glass's.", "atoms_in_the_cell": {"C": 25, "H": 9, "N": 21, "Si": 53}, "structure": {"method": "A learned potential's quench, last relaxed in r²SCAN+rVV10 by our DFT code.", "cubic_cell_side_angstrom": 10.954, "positions_angstrom": {"C": [[2.23, 2.23, 7.41], [2.99, 7.4, 1.14], [6.12, 5.89, 5.77], [3.56, 4.67, 10.64], [4.9, 2.76, 5.67], [7.5, 3.39, 6.61], [7.56, 8.84, 3.82], [6.84, 10.67, 0.9], [10.83, 8.59, 4.31], [0.83, 10.2, 7.02], [8.41, 6.05, 1.94], [4.77, 10.85, 2.95], [0.67, 8.06, 3.08], [5.79, 6.71, 2.57], [7.29, 4.18, 3.67], [0.19, 4.4, 8.08], [3.47, 3.15, 10.63], [3.34, 6.58, 4.19], [9.64, 10.92, 5.16], [6.33, 4.08, 0.42], [1.97, 0.24, 4.68], [4.15, 10.74, 7.2], [5.21, 8.58, 5.15], [7.41, 1.86, 6.87], [6.66, 10.82, 5.39]], "H": [[7.54, 8.41, 1.15], [1.21, 4.8, 8.17], [0.52, 8.77, 2.26], [0.04, 3.91, 9.06], [10.88, 8.26, 0.62], [8.52, 3.63, 6.26], [6.67, 0.77, 1.16], [2.84, 2.83, 0.53], [0.22, 7.13, 2.71]], "N": [[9.09, 6.26, 5.09], [8.43, 5.76, 7.76], [0.67, 3.04, 5.25], [8.44, 0.62, 9.57], [10.15, 1.66, 7.57], [0.92, 5.95, 5.47], [5.81, 5.0, 8.58], [9.63, 9.17, 9.51], [5.52, 1.06, 9.84], [10.57, 4.83, 3.25], [4.96, 7.61, 7.8], [1.37, 8.27, 9.43], [8.18, 3.3, 9.21], [3.46, 5.22, 6.82], [10.73, 7.38, 7.31], [4.09, 9.35, 9.74], [5.49, 7.04, 10.54], [2.55, 8.01, 6.67], [7.94, 8.24, 6.84], [6.8, 9.46, 9.07], [10.06, 6.42, 9.94]], "Si": [[3.45, 3.48, 6.59], [10.72, 8.0, 10.13], [5.65, 1.03, 6.42], [8.71, 10.63, 1.56], [9.23, 9.65, 3.81], [9.73, 10.69, 10.42], [2.4, 0.4, 6.63], [3.84, 2.87, 3.99], [5.16, 2.41, 0.18], [6.37, 4.08, 5.31], [5.05, 5.95, 7.31], [0.33, 4.66, 1.58], [1.17, 8.46, 7.68], [4.87, 7.59, 1.17], [2.97, 10.33, 3.27], [8.57, 1.85, 8.36], [10.08, 5.96, 8.25], [1.58, 1.98, 4.05], [5.05, 10.02, 1.29], [2.55, 10.66, 0.94], [0.46, 10.19, 5.14], [5.17, 6.9, 4.37], [4.19, 8.8, 6.69], [9.47, 5.51, 0.42], [8.94, 5.31, 3.59], [0.43, 2.83, 7.02], [7.88, 6.54, 6.33], [10.58, 7.1, 5.54], [5.28, 1.7, 2.55], [9.03, 2.03, 1.6], [6.89, 10.93, 10.04], [5.26, 5.28, 10.25], [7.54, 2.35, 3.32], [4.14, 0.12, 9.12], [8.08, 1.02, 5.24], [2.57, 1.89, 9.34], [0.88, 1.02, 10.82], [2.56, 7.93, 3.0], [6.71, 5.09, 2.08], [0.41, 2.32, 1.81], [10.02, 10.89, 7.05], [7.45, 7.6, 2.4], [5.43, 8.3, 9.3], [7.01, 9.0, 5.65], [0.85, 4.58, 4.42], [5.87, 9.92, 4.0], [2.6, 5.53, 0.99], [2.53, 6.45, 5.85], [7.41, 4.42, 8.15], [8.41, 9.33, 8.21], [2.62, 8.71, 10.64], [2.95, 4.92, 3.35], [8.13, 3.63, 10.92]]}}, "density": {"method": "It's an input.", "g_per_cm3": 2.64}, "pressure": {"method": "The static pressure at that density, in r²SCAN+rVV10 by our DFT code.", "known_error": "It was within 1.5 GPa of VASP's in 19 films. It depends on the quench, and isn't a prediction of a deposited film's stress.", "gpa": -6.3}, "thermal_conductivity": {"method": "Calculated by the harmonic theory of Allen and Feldman, in r²SCAN+rVV10 without spin, by our plane-wave PAW DFT code. That relaxed the cell's atoms again at its volume, to 0.003 eV/Å, and found its force constants by perturbation theory, at 500 eV and the k-point (¼, ¼, ¼). They were interpolated to 4×4×4 wavevectors, with the long-ranged forces of the Born charges. A mode's diffusivity sums its couplings to the others by the heat flux, and we gave that sum's delta function a Gaussian's standard deviation of 1.6 meV, which is four spacings of the lower half of the modes. The modes have Bose–Einstein statistics, and the structure is frozen at every temperature. Anharmonicity, the long free paths of sound waves, any electrons' heat and a film's interfaces are left out.", "known_error": "It failed its check, and can read far too low. For 17 films of silicon nitride, silicon and carbon at room temperature, it gave a median 0.7 of the measured value, and 0.4 to 1.0 for eight in ten. It told them apart no better than one constant does. Hydrogenated silicon came out at a third of the measured value, and a bulk diamond-like carbon at under a tenth. Three carbon films read 0.8 to 1.5 at room temperature, and 0.4 to 0.9 at 100 K.", "cautions": ["Some of these results are doubtful; see the notes after them."], "at_300_k_w_per_m_k": 1.21, "along_x_y_and_z_at_300_k_w_per_m_k": [1.21, 1.32, 1.09], "by_temperature_w_per_m_k": {"100 K": 0.529, "150 K": 0.803, "200 K": 0.991, "250 K": 1.12, "300 K": 1.21, "400 K": 1.32, "500 K": 1.39, "600 K": 1.42}, "notes_on_the_results": {"cautions": ["In this cell, halving or doubling the Gaussian changes the value at 300 K by 13%.", "In this cell, halving or doubling the Gaussian changes the value at 100 K by 27%."]}}, "dielectric_response": {"method": "Perturbation theory in r²SCAN+rVV10 by our DFT code, on a shifted 2×2×2 mesh, with the ions' part from the harmonic modes at Γ. One soft mode can dominate that part in a cell.", "known_error": "These weren't checked against measurements, and defect levels in a quenched cell's gap can inflate them. In 16 cells the electronic constant was a median 7% above that of a method in VASP, and the static one 11%.", "electronic_dielectric_constant": 7.72, "static_dielectric_constant": 12.5, "mean_born_charges_e": {"C": -2.26, "H": -0.16, "N": -3.02, "Si": 2.29}}, "run_times": ["r²SCAN+rVV10 relaxation, perturbation theory with a field and Allen–Feldman sums in our DFT code (108 atoms): 684 s on 16 vCPUs (AMD EPYC)."]}